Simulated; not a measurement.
{"formula": "ZrMo2O8", "space_group": "C2/m", "property": "band gap", "method": {"name": "HSE06, without phonons or spin–orbit coupling, but for the values that name the coupling", "program": "dft", "known_error": "In our tests on 35 oxides of early transition metals to which it gave over 4 eV, HSE06's gap was always wider than the measured one, mostly an edge of absorption, by 1.0 eV on average."}, "notes": ["HSE06's band edges were sought on its k-mesh, at points where the ground state's bands lie at or near their edges, and where its own levels pointed to a narrower gap. So a place that symmetry doesn't fix is usually taken from those bands, and is only rough.", "Coordinates of k are in the reciprocal axes of the conventional cell."], "caution": "The crystal's structure or ground state is in some doubt; see the notes after the results.", "structure": {"cell": {"a": 9.713, "b": 6.024, "c": 5.384, "beta": 94.35}, "sites": [["Zr", "2a", 0, 0, 0], ["Mo", "4i", 0.3452, 0, 0.3171], ["O", "4i", 0.1612, 0, 0.2839], ["O", "4i", 0.3882, 0, 0.6324], ["O", "8j", 0.107, 0.2446, 0.8243]], "relaxed_in": "r²SCAN+rVV10", "starting_structure": "a calculated one from the Materials Project"}, "values": {"band_gap_eV": 4.29, "gap_type": "indirect", "valence_top_at": "near k = (0, 0.25, 0)", "conduction_bottom_at": "zone-boundary point k = (0, 0, 0.5)", "least_direct_gap_eV": 4.44, "least_direct_gap_at": "Γ", "band_gap_with_spin_orbit_eV": 4.29}, "ground_state": {"method": "r²SCAN+rVV10", "program": "dft", "energy_above_hull_meV_per_atom": 26, "band_gap_eV": 3.31, "magnetic_order": "none"}, "notes_on_the_results": {"notes": ["Spin–orbit coupling doesn't change the gap in r²SCAN on this structure, and so is taken not to change HSE06's.", "The remaining notes are on the crystal's structure and ground state.", "The crystal's relaxation moved far from the starting structure.", "The crystal lies 26 meV per atom above another structure of this formula, a measured one (COD 1540280) in space group C2/c."]}, "run_times": {"this_property": ["HSE06 single point with band energies (11 atoms, 36 k-points, bands at 4 k-points): 41 s on 16 vCPUs (Intel Xeon).", "r²SCAN single point, 2 runs (11 atoms): 4 s (72 k-points) and 11 s (240 k-points) on 4 vCPUs (AMD EPYC).", "r²SCAN single point with band energies (11 atoms, 72 k-points, bands at 123 k-points): 8 s on 16 vCPUs (Intel Xeon).", "r²SCAN single point with band energies (11 atoms, 72 k-points, bands at 19 k-points): 7 s on 4 vCPUs (AMD EPYC).", "r²SCAN+SOC single point with band energies (11 atoms, 72 k-points, with a search for the band edges): 91 s on 16 vCPUs (Intel Xeon).", "Together these used 39 vCPU-minutes.", "Of these, the runs added for a study of the band edges with spin–orbit coupling used 28 vCPU-minutes."]}}